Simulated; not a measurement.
{"formula": "PdGaTeO6", "space_group": "C2/c", "property": "lattice thermal conductivity", "of": {"temperature_K": 600}, "method": {"name": "the phonons' Boltzmann equation with three-phonon, four-phonon and isotope scattering but none by spins, and wave-like tunnelling between branches, on forces from r²SCAN", "program": "The DFT code, phono3py 4.13 and FourPhonon 1.3, with our own scripts for the force constants", "known_error": "In our test of r²SCAN near 300 K on 44 crystals that are bonded in three dimensions, it lay typically 13% above single crystals' measured values and 50% above polycrystals', and one in ten was off by a factor of 2. None of those was a metal or a magnet, or held hydrogen."}, "notes": ["The crystal is taken as perfectly ordered, and any mixing of its elements on one kind of site, as in a solid solution, would usually lower the conductivity, and greatly if their masses differ widely.", "The conductivity is a mean over directions, for the perfect lattice as it is at 0 K, whether or not that survives to this temperature.", "The force constants were fitted to the forces in 40 randomly displaced supercells, with Born charges found by perturbation theory with PBEsol+U, on the crystal as relaxed in that, with a U of 3.5 eV on Pd.", "The forces are those of the ferromagnetic state that was calculated, at 0 K. Heat that the spins carry is left out, and so is their scattering of phonons. That scattering would lower the lattice's part, above all where the spins are disordered. In our test at 300 K, MnF₂, MnO and MnTe, and NiO and Fe₂O₃ with a U, came out at 0.7 to 1.4 times their measured conductivities, but Cr₂O₃ at 3.4 times.", "The strongest bonds set the cubic forces' share, which says little of a loosely held atom.", "The carriers' medians are weighted by the heat that each mode carries, and that of the free path needn't be the product of the other two. These medians follow whichever modes still carry the heat, so more scattering can raise them.", "Branches are counted from the lowest at each wavevector.", "The phonons' mesh has 350 wavevectors, and a listed mode's share of the heat is that of all its equivalent wavevectors together. The modes nearest Γ also stand for the longer waves that the mesh misses, so their shares, and those of the lowest frequencies, depend on the mesh.", "Tunnelling between branches is in the conductivity, and is left out of the shares of the heat and of the medians.", "An element's sites are numbered in the order in which the structure lists them.", "The heat capacity and the diffusivity too are the vibrations' alone.", "Wavevectors q are in the reciprocal axes of the conventional cell.", "The values leave out spin–orbit coupling.", "The remaining notes are on the crystal's structure and ground state.", "r²SCAN can choose the wrong magnetic order, or give one to a crystal that really has none."], "caution": "The crystal's structure or ground state is in some doubt; see the notes after the results.", "structure": {"cell": {"a": 5.066, "b": 8.827, "c": 8.839, "beta": 91.9}, "sites": [["Pd", "4a", 0, 0, 0], ["Ga", "4e", 0, 0.3452, 0.25], ["Te", "4e", 0, 0.6792, 0.25], ["O", "8f", 0.1503, 0.4872, 0.8695], ["O", "8f", 0.1743, 0.1639, 0.8715], ["O", "8f", 0.189, 0.1888, 0.3639]], "relaxed_in": "r²SCAN", "starting_structure": "a calculated one from the Alexandria database"}, "values": {"conductivity_W_per_m_K": 5.9, "conductivity_by_axis_W_per_m_K": {"a": 6.3, "b": 6.2, "c": 5.1}, "principal_conductivities_W_per_m_K": [4.9, 6.2, 6.5], "isotopically_pure_conductivity_W_per_m_K": 5.9, "conductivity_in_100_nm_grains_W_per_m_K": 4.4, "conductivity_by_axis_within_one_100_nm_grain_W_per_m_K": {"a": 4.8, "b": 4.6, "c": 3.8}, "frequency_below_which_heat_is_carried_in_100_nm_grains_cm-1": {"50%": 91, "90%": 225}, "percent_of_heat_by_the_lowest_three_branches_in_100_nm_grains": 62, "lattice_thermal_diffusivity_mm2_per_s": 1.7, "isochoric_heat_capacity_MJ_per_m3_K": 3.46, "heat_carriers": {"median_free_path_nm": 23, "median_speed_km_per_s": 3.2, "median_lifetime_ps": 6.6, "percent_of_heat_capacity_that_carries_half_the_heat": 0.92}, "frequency_below_which_heat_is_carried_cm-1": {"50%": 78, "90%": 193}, "percent_of_heat_by_frequency_cm-1": {"0 to 50": 24, "50 to 100": 44, "100 to 150": 17, "150 to 200": 6, "200 to 250": 3, "250 to 300": 2, "over 300": 4}, "percent_of_heat_by_branch": {"1": 23, "2": 24, "3": 23, "4": 6, "5": 5, "6": 3, "7 to 54": 17}, "modes_that_carry_the_most_heat": [{"branch": 3, "at": "q = (0, 0, 1/5)", "equivalent_wavevectors": 2, "frequency_cm-1": 42, "speed_km_per_s": 5.5, "lifetime_ps": 35, "percent_of_heat": 3.8}, {"branch": 3, "at": "q = (0, 1/5, 0)", "equivalent_wavevectors": 2, "frequency_cm-1": 50, "speed_km_per_s": 6.6, "lifetime_ps": 20, "percent_of_heat": 3.2}, {"branch": 2, "at": "q = (0, 1/5, 1/5)", "equivalent_wavevectors": 4, "frequency_cm-1": 36, "speed_km_per_s": 3.3, "lifetime_ps": 38, "percent_of_heat": 2.8}, {"branch": 3, "at": "q = (1/7, 0, 0)", "equivalent_wavevectors": 2, "frequency_cm-1": 64, "speed_km_per_s": 6.7, "lifetime_ps": 12, "percent_of_heat": 2.7}, {"branch": 3, "at": "q = (1/7, 1/5, 0)", "equivalent_wavevectors": 4, "frequency_cm-1": 82, "speed_km_per_s": 6.5, "lifetime_ps": 7.5, "percent_of_heat": 2.3}, {"branch": 3, "at": "q = (0, 1/5, 1/5)", "equivalent_wavevectors": 4, "frequency_cm-1": 66, "speed_km_per_s": 6.0, "lifetime_ps": 9.1, "percent_of_heat": 2.1}, {"branch": 1, "at": "q = (0, 1/5, 0)", "equivalent_wavevectors": 2, "frequency_cm-1": 27, "speed_km_per_s": 3.5, "lifetime_ps": 44, "percent_of_heat": 1.9}, {"branch": 2, "at": "q = (1/7, 0, 0)", "equivalent_wavevectors": 2, "frequency_cm-1": 34, "speed_km_per_s": 3.6, "lifetime_ps": 24, "percent_of_heat": 1.5}], "heat_capacity_weighted_anharmonic_linewidth_percent_of_frequency": 2.6, "cubic_forces_at_classical_thermal_displacements_percent_of_harmonic": 20, "four_phonon_percent_of_heat_carrying_phonons_scattering": 6, "tunnelling_percent_of_conductivity": 8}, "ground_state": {"method": "r²SCAN", "program": "dft", "energy_above_hull_meV_per_atom": 85, "magnetic_order": "ferromagnetic", "kind_of_order_is_decided_in_this_method": false}, "notes_on_the_results": {"notes": ["The direction of the lowest principal value lies 19° from c.", "The conductivity would be 6% higher without four-phonon scattering, and unchanged in the relaxation-time approximation.", "Our own correction for the longest sound waves, which phono3py's mesh samples poorly, gives 13% of the conductivity.", "The grains' walls are taken to scatter every phonon. The conductivity in grains includes 0.47 W/(m K) of tunnelling, which was calculated again with the walls' scattering added to the modes' widths. The values by axis within one grain include tunnelling.", "Tunnelling isn't calculated again for the mean values without four-phonon scattering and with one isotope of each element, but is held at 0.47 W/(m K).", "By the fitted force constants, the lowest optical mode at Γ is 92 cm⁻¹, moving the atoms mostly along a, with 46% of its kinetic energy on Te, 27% on O (11% on O3) and 26% on Ga; and the lowest mode of the waves that double the cell, at q = (0, 0, 1/2), is 52 cm⁻¹, moving the atoms mostly along a, with 36% of its kinetic energy on Te, 25% on O, 20% on Pd and 19% on Ga. A mode can be low because its atoms are heavy, so these shares needn't show which atom is held most loosely.", "A separate calculation of its harmonic spectrum, by frozen waves, found no imaginary mode at its own wavevectors.", "The remaining notes are on the crystal's structure and ground state.", "The crystal's relaxation began in space group P-31c with 18 atoms in the primitive cell, and didn't keep that symmetry.", "The magnetic order is undecided, since the lowest states are too close to rank with confidence.", "The gap depends on the order: in r²SCAN and on the same k-points, another state, with opposed spins and no net moment, has a gap that is 0.27 eV wider.", "Without a U, the gap in r²SCAN of a compound with moments on an open d shell can be several times too narrow."]}, "run_times": {"this_property": ["Drawing of randomly displaced supercells: 3 s on 4 vCPUs (AMD EPYC).", "r²SCAN single point, 44 runs (spin-polarised): from 67 s (108 atoms, 18 k-points) to 18 min (180 atoms, 32 k-points) on 16 vCPUs, summing to 3.1 h.", "PBEsol+U single point, 2 runs (36 atoms, 24 k-points, spin-polarised): 36 to 59 s each on 4 vCPUs (Intel Xeon).", "PBEsol+U single point, 3 runs (spin-polarised): from 9 s (18 atoms, 245 k-points) to 73 s (36 atoms, 100 k-points) on 16 vCPUs, summing to 1.7 min.", "PBEsol+U search for the lowest filling of the orbitals (36 atoms, 9 k-points, spin-polarised, light settings): 3.3 min on 4 vCPUs (Intel Xeon).", "PBEsol+U relaxation (36 atoms, 48 k-points, spin-polarised, 9 steps): 50 s on 16 vCPUs (AMD EPYC).", "PBEsol+U single point with band energies, 3 runs (18 atoms, 245 k-points, spin-polarised): from 15 s (bands at 15 k-points) to 30 s (bands at 191 k-points) on 16 vCPUs (Intel Xeon), summing to 66 s.", "PBEsol+U DFPT permittivity and Born charges with their ground state (18 atoms, 245 k-points, further k-points of its own for the field's response, spin-polarised): 84 s on 16 vCPUs (AMD EPYC).", "phono3py and FourPhonon, phonon Boltzmann transport with three-phonon scattering and randomly sampled four-phonon processes, after a fit of force constants to given forces (18 atoms, 350 three-phonon q-points): 4.3 min on 16 vCPUs (Intel Xeon).", "Together these used 53 vCPU-hours."]}}